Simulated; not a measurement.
{"material": "amorphous SiO₂/largely crystalline HfO₂ with an oxide layer of 75% P and 25% Y", "family": "dipole layers between amorphous silica and largely crystalline hafnia", "design": {"dopant": "P", "codopant": "Y", "share": 25}, "added_cations_1e14_per_cm2": {"P": 5.44, "Y": 1.81}, "method": "Learned potentials made this structure. NEP89 quenched the two films, and PET-MAD relaxed them, and then, with every mass set to 25 u, melted the middle of the stack at 5000 K, held it at 3200 K for 4.5 ps, cooled it to 1400 K in 9 ps and then to 100 K, and relaxed it. r²SCAN at 500 eV (PAW, Γ point, dipole correction) then relaxed it for up to 12 steps, towards 0.12 eV/Å. Atoms tagged 0 stayed where the potentials put them, and those tagged 2 moved as one body. The undoped stacks' and crystalline oxides' values were calculated beforehand in the DFT code, with the same PAW files. A threshold shift is the vacuum step of a blank, which is the same stack with a layer of HfO₂, less this stack's. Each film's order is measured by the strongest Bragg peak of its outermost 12 cations, which is 1 in a perfect crystal. With only that many atoms, even a glass has a sizeable peak by chance. They are mostly atoms that are held during the melt, so either film can be less ordered nearer the layer. A cell counts only if a chain of bonds to oxygen joins the silica to the hafnia. By our own rule, a bond is within 1.25 times the sum of two covalent radii, or 3.1 Å for Ag, Cd, Hg, Tl, Pb, Bi and Po. This test wasn't applied to the blank's cells, or to those of the check against measurements. In trials with P alone, no chain of bonds joined the silica to the hafnia in 3 of 16 cells. The shift of such a cell is that of two separate faces with the oxide between them, and not of a bonded gate stack.", "check_against_measurements": "This method missed its check: for six elements, differences between mean shifts were 0.32 V off, where 0.25 was allowed and predicting no change gives 0.44. That supports a large change's direction, and not its size. The other quantities are unchecked. No measured shift was compared for P. Measured with Y alone, in other stacks: −0.14 V for 0.1 nm of its oxide, and −0.22 V for 0.7 nm (Zheng et al., IEEE Transactions on Electron Devices, 2022).", "limits": "There is no silicon channel, gate metal or fixed charge, and the layer was put at the interface by hand. The potentials have no explicit long-range electrostatics. PET-MAD's energies favour large dipoles more than r²SCAN's do, so it probably exaggerates differences between layers. The slab's free faces can set its gap. The melt's height is fixed by an assumed volume for each oxide, which the added thickness mostly repeats.", "zero_of_the_shifts": "The blank only adds HfO₂ to HfO₂, which should shift nothing, yet its vacuum step lies 0.26 ± 0.05 V from that of the stack with no layer, for an unknown cause. So the zero of these shifts is unsure by about that much, and those from the blank were mostly more negative than the measured ones.", "threshold_shift_of_all_cells_V": {"mean": -0.42, "standard_error": 0.111, "cells": 114, "mean_from_the_stack_with_no_layer": -0.139}, "r2SCAN": {"vacuum_step_hafnia_less_silica_eV": -1.907, "slab_gap_eV": 3.998, "highest_filled_state_shares": {"O": 0.94, "Si": 0.0, "Hf": 0.0, "P": 0.01, "Y": 0.05}, "lowest_empty_state_shares": {"O": 0.41, "Si": 0.0, "Hf": 0.59, "P": 0.0, "Y": 0.0}, "threshold_shift_V": 0.082, "largest_force_left_eV_per_angstrom": 0.11, "dopants": {"P": {"effective_coordination_number": 3.88, "oxygen_bond_angstrom": 1.537, "share_of_its_oxygens_on_Si": 0.0, "share_of_its_oxygens_on_Hf": 0.68}, "Y": {"effective_coordination_number": 4.06, "oxygen_bond_angstrom": 2.226, "share_of_its_oxygens_on_Si": 0.11, "share_of_its_oxygens_on_Hf": 0.44}}, "strongest_Bragg_peak_of_the_outermost": {"Hf": 1.0, "Si": 0.59}, "fewest_bonds_to_cut_to_part_the_films": 2, "Si_O_Si_bridges": 48, "oxygens_on_one_Si": 0, "O_O_bonds": 0}, "structure_from_the_learned_potentials": {"cell_angstrom": [10.5, 10.5, 30.0], "elements": "O Si O O O O O O Si Si O O O Si O O O Si O O Si O O O Si Si O Si Si Si Si O O O O O O Si Si O Si O Si O O O O O Si Si O O O Si O O O Si O O Si O Si O O Si Si O O O O O Hf O O O Hf O O O O O O O O O Hf O Hf O O O O O O O Hf O O O O O Hf O Hf O O O Hf O Hf Hf Hf O O O Hf O Hf Hf O O O Hf Hf O Hf O Hf O O Hf O O O Hf O Hf Hf Hf O Hf O O P O O O O O O P Y P P O O O O O O O O P O O O P Y O", "tags": "11000011000111110101000110110001100010001001010111000100100101010110100021211122221122221212212211122111121222221212111121122122212211111212211111111111111111111111111111", "positions_angstrom": [[7.675, 5.004, 11.603], [0.732, 1.195, 9.221], [7.84, 9.416, 5.644], [8.157, 5.403, 7.433], [1.144, 0.239, 5.891], [3.814, 4.537, 5.631], [6.638, 8.77, 10.182], [6.73, 0.951, 9.699], [5.002, 1.686, 6.166], [2.759, 5.348, 6.594], [5.724, 2.92, 5.42], [4.505, 1.623, 12.081], [4.508, 10.252, 10.112], [4.344, 0.023, 11.741], [9.745, 8.514, 10.115], [6.061, 6.983, 12.097], [7.448, 3.324, 8.942], [9.293, 5.212, 11.323], [1.737, 1.59, 8.013], [2.874, 10.084, 12.288], [8.158, 5.497, 5.806], [0.932, 2.723, 5.693], [3.029, 6.828, 6.012], [9.398, 5.046, 9.722], [9.621, 8.324, 11.721], [9.995, 9.21, 8.696], [0.28, 9.334, 12.308], [0.999, 2.932, 11.549], [6.322, 9.556, 6.21], [4.019, 7.942, 6.628], [8.679, 4.283, 8.484], [5.507, 5.709, 9.908], [9.767, 6.665, 11.942], [1.177, 5.092, 6.493], [6.14, 9.698, 7.828], [0.122, 8.522, 5.648], [0.944, 1.532, 12.415], [4.744, 5.787, 8.49], [5.435, 4.437, 5.875], [9.903, 0.354, 8.746], [6.092, 5.489, 11.436], [5.652, 0.36, 5.55], [0.051, 3.935, 6.271], [5.077, 4.364, 12.08], [9.838, 3.474, 7.665], [4.93, 2.986, 9.943], [8.956, 8.503, 7.684], [1.436, 0.171, 10.269], [1.353, 0.008, 11.891], [6.152, 2.342, 9.078], [4.578, 7.365, 8.065], [5.369, 8.294, 5.796], [9.338, 4.465, 5.317], [6.581, 8.505, 11.79], [8.583, 6.984, 5.406], [2.973, 9.179, 6.537], [0.433, 2.553, 10.066], [1.333, 9.26, 6.494], [5.412, 1.902, 7.712], [2.597, 3.396, 11.467], [9.041, 8.372, 6.062], [5.531, 9.601, 12.417], [1.845, 1.586, 6.393], [8.13, 8.706, 12.254], [5.596, 4.886, 7.437], [4.239, 3.095, 11.427], [5.98, 10.022, 9.401], [3.397, 1.702, 5.984], [10.469, 3.361, 15.669], [3.217, 5.222, 8.177], [0.969, 8.95, 8.051], [6.674, 5.241, 5.176], [6.51, 7.679, 24.397], [7.505, 0.652, 19.079], [10.466, 5.941, 24.771], [10.316, 0.381, 18.528], [3.165, 10.175, 19.678], [1.367, 8.152, 16.589], [2.408, 9.437, 24.818], [5.213, 9.428, 24.767], [2.726, 4.182, 22.994], [0.007, 4.193, 22.808], [6.621, 2.349, 20.743], [9.037, 9.024, 17.117], [2.408, 5.931, 24.812], [7.982, 0.683, 23.006], [6.508, 0.68, 24.394], [7.654, 9.433, 24.824], [0.168, 4.104, 20.553], [0.013, 0.684, 22.811], [2.472, 8.193, 19.107], [10.458, 2.444, 24.762], [2.732, 0.682, 23.003], [4.744, 9.523, 15.868], [5.263, 7.674, 22.809], [7.985, 7.687, 23.013], [10.264, 0.6, 20.585], [3.864, 2.525, 21.235], [2.27, 1.639, 19.599], [5.256, 4.179, 22.801], [2.402, 2.436, 24.813], [6.324, 9.164, 17.787], [6.263, 0.369, 20.934], [6.64, 8.92, 20.438], [6.16, 5.939, 17.692], [0.015, 7.698, 22.818], [9.577, 2.444, 21.152], [7.979, 4.188, 23.001], [3.846, 5.931, 23.284], [7.649, 2.433, 24.812], [9.097, 5.937, 23.297], [1.259, 4.185, 24.391], [2.662, 6.207, 19.356], [5.262, 0.675, 22.806], [4.739, 6.622, 18.863], [5.211, 5.924, 24.763], [5.248, 7.451, 20.723], [7.819, 3.993, 14.646], [9.38, 5.88, 18.604], [0.71, 9.025, 18.301], [5.207, 2.432, 24.76], [3.625, 6.239, 21.137], [8.924, 9.791, 21.002], [1.264, 7.687, 24.401], [1.259, 0.686, 24.396], [0.694, 5.923, 19.704], [3.848, 9.432, 23.29], [7.654, 5.93, 24.822], [9.092, 2.437, 23.288], [9.885, 3.822, 18.758], [10.464, 9.445, 24.782], [3.843, 2.433, 23.283], [4.249, 3.168, 18.852], [8.135, 5.145, 16.8], [4.217, 9.348, 21.175], [6.122, 2.17, 18.498], [4.947, 0.723, 19.545], [6.504, 4.181, 24.389], [8.063, 9.085, 19.003], [9.101, 9.437, 23.302], [2.733, 7.684, 23.006], [7.102, 4.302, 20.923], [5.86, 4.379, 16.335], [8.952, 5.252, 20.788], [7.322, 3.983, 16.056], [3.135, 10.29, 17.654], [7.199, 9.436, 15.433], [7.608, 6.955, 18.651], [7.565, 2.643, 16.846], [1.292, 9.895, 20.34], [6.443, 6.051, 21.23], [1.416, 6.622, 16.384], [9.726, 1.917, 16.871], [3.212, 2.826, 19.911], [6.063, 8.845, 16.336], [6.698, 4.258, 18.947], [3.096, 0.905, 15.387], [9.36, 0.235, 15.402], [9.311, 8.178, 14.762], [5.954, 7.335, 16.152], [2.249, 4.049, 20.012], [1.428, 6.159, 14.955], [10.394, 4.132, 12.05], [8.855, 9.315, 15.591], [10.493, 6.137, 16.916], [5.111, 1.248, 16.972], [9.852, 7.951, 19.157], [3.952, 0.375, 16.442], [9.904, 5.107, 14.878], [2.475, 5.985, 17.295]]}, "structure_after_r2SCAN": {"cell_angstrom": [10.5, 10.5, 30.0], "elements": "O Si O O O O O O Si Si O O O Si O O O Si O O Si O O O Si Si O Si Si Si Si O O O O O O Si Si O Si O Si O O O O O Si Si O O O Si O O O Si O O Si O Si O O Si Si O O O O O Hf O O O Hf O O O O O O O O O Hf O Hf O O O O O O O Hf O O O O O Hf O Hf O O O Hf O Hf Hf Hf O O O Hf O Hf Hf O O O Hf Hf O Hf O Hf O O Hf O O O Hf O Hf Hf Hf O Hf O O P O O O O O O P Y P P O O O O O O O O P O O O P Y O", "tags": "11000011000111110101000110110001100010001001010111000100100101010110100021211122221122221212212211122111121222221212111121122122212211111212211111111111111111111111111111", "positions_angstrom": [[7.702, 4.998, 11.577], [0.74, 1.184, 9.215], [7.84, 9.416, 5.644], [8.157, 5.403, 7.433], [1.144, 0.239, 5.891], [3.814, 4.537, 5.631], [6.7, 8.774, 10.172], [6.757, 0.947, 9.688], [5.002, 1.686, 6.166], [2.759, 5.348, 6.594], [5.724, 2.92, 5.42], [4.557, 1.61, 12.078], [4.548, 10.232, 10.122], [4.401, 0.011, 11.75], [9.762, 8.5, 10.108], [6.103, 6.977, 12.08], [7.448, 3.324, 8.942], [9.318, 5.188, 11.306], [1.737, 1.59, 8.013], [2.924, 10.061, 12.265], [8.158, 5.497, 5.806], [0.932, 2.723, 5.693], [3.029, 6.828, 6.012], [9.427, 5.017, 9.715], [9.683, 8.285, 11.714], [9.995, 9.21, 8.696], [0.347, 9.308, 12.258], [1.053, 2.899, 11.53], [6.322, 9.556, 6.21], [4.019, 7.942, 6.628], [8.679, 4.283, 8.484], [5.51, 5.702, 9.906], [9.84, 6.626, 11.887], [1.177, 5.092, 6.493], [6.14, 9.698, 7.828], [0.122, 8.522, 5.648], [0.994, 1.502, 12.397], [4.744, 5.787, 8.49], [5.435, 4.437, 5.875], [9.903, 0.354, 8.746], [6.116, 5.483, 11.423], [5.652, 0.36, 5.55], [0.051, 3.935, 6.271], [5.119, 4.35, 12.08], [9.838, 3.474, 7.665], [4.951, 2.977, 9.941], [8.956, 8.503, 7.684], [1.48, 0.168, 10.242], [1.411, -0.016, 11.859], [6.163, 2.331, 9.071], [4.578, 7.365, 8.065], [5.369, 8.294, 5.796], [9.338, 4.465, 5.317], [6.639, 8.493, 11.774], [8.583, 6.984, 5.406], [2.973, 9.179, 6.537], [0.452, 2.539, 10.067], [1.333, 9.26, 6.494], [5.412, 1.902, 7.712], [2.64, 3.371, 11.456], [9.041, 8.372, 6.062], [5.603, 9.595, 12.409], [1.845, 1.586, 6.393], [8.19, 8.658, 12.255], [5.596, 4.886, 7.437], [4.283, 3.078, 11.428], [6.012, 10.017, 9.401], [3.397, 1.702, 5.984], [11.109, 3.211, 15.294], [3.217, 5.222, 8.177], [0.969, 8.95, 8.051], [6.674, 5.241, 5.176], [7.226, 7.397, 24.06], [8.178, 0.371, 18.761], [11.182, 5.659, 24.434], [10.941, 0.086, 18.18], [3.874, 9.897, 19.33], [2.07, 7.916, 16.269], [3.124, 9.155, 24.481], [5.929, 9.146, 24.43], [3.442, 3.9, 22.657], [0.723, 3.91, 22.47], [7.321, 2.069, 20.425], [9.698, 8.697, 16.787], [3.125, 5.649, 24.475], [8.698, 0.4, 22.67], [7.224, 0.398, 24.057], [8.37, 9.151, 24.487], [0.892, 3.842, 20.222], [0.729, 0.402, 22.474], [3.164, 7.921, 18.786], [11.174, 2.162, 24.424], [3.448, 0.4, 22.666], [5.43, 9.231, 15.542], [5.979, 7.392, 22.472], [8.701, 7.405, 22.676], [10.936, 0.343, 20.224], [4.547, 2.233, 20.896], [2.988, 1.377, 19.214], [5.972, 3.896, 22.464], [3.118, 2.154, 24.476], [6.99, 8.876, 17.485], [6.93, 0.094, 20.588], [7.352, 8.644, 20.129], [6.866, 5.65, 17.358], [0.731, 7.416, 22.481], [10.283, 2.186, 20.814], [8.695, 3.906, 22.664], [4.563, 5.649, 22.947], [8.366, 2.151, 24.476], [9.813, 5.655, 22.96], [1.975, 3.903, 24.054], [3.375, 5.943, 19.024], [5.978, 0.393, 22.469], [5.451, 6.335, 18.532], [5.928, 5.642, 24.426], [5.986, 7.156, 20.389], [8.46, 3.744, 14.296], [10.088, 5.614, 18.286], [1.397, 8.756, 17.992], [5.923, 2.15, 24.423], [4.336, 5.97, 20.801], [9.636, 9.517, 20.668], [1.98, 7.405, 24.064], [1.975, 0.404, 24.058], [1.41, 5.658, 19.379], [4.564, 9.15, 22.952], [8.37, 5.648, 24.485], [9.808, 2.155, 22.95], [10.604, 3.565, 18.431], [11.18, 9.163, 24.445], [4.559, 2.15, 22.946], [4.981, 2.916, 18.526], [8.827, 4.886, 16.445], [4.935, 9.077, 20.827], [6.838, 1.901, 18.146], [5.634, 0.466, 19.195], [7.22, 3.899, 24.052], [8.756, 8.811, 18.68], [9.817, 9.155, 22.964], [3.449, 7.402, 22.669], [7.839, 4.009, 20.588], [6.566, 4.053, 16.052], [9.681, 4.988, 20.465], [8.03, 3.702, 15.72], [3.861, 10.025, 17.312], [7.869, 9.206, 15.146], [8.302, 6.669, 18.329], [8.322, 2.368, 16.501], [1.986, 9.658, 19.975], [7.153, 5.746, 20.916], [2.096, 6.389, 16.05], [10.494, 1.686, 16.445], [3.926, 2.553, 19.561], [6.746, 8.563, 16.03], [7.446, 3.981, 18.62], [3.83, 0.652, 15.049], [10.073, -0.084, 15.077], [9.895, 7.864, 14.433], [6.668, 7.056, 15.816], [2.968, 3.778, 19.673], [2.071, 5.946, 14.619], [10.471, 4.128, 12.042], [9.508, 9.022, 15.28], [11.178, 5.924, 16.607], [5.849, 0.964, 16.614], [10.552, 7.684, 18.847], [4.676, 0.101, 16.1], [10.498, 4.984, 14.529], [3.157, 5.74, 16.952]]}, "notes_on_the_results": {"note": "This is one small cell. Its step scatters from cell to cell by 0.6 to 1.2 V, depending on the layer, so only the mean of many is a prediction. A state's shares are as the DFT code divides it among the atoms, and another division would give other shares. In 26 of the 114 cells in the mean, cutting 3 bonds or fewer would part the two films. The other 88 have a mean shift of −0.44 ± 0.13 V."}, "run_times": ["melt and quench of 2 cells with the learned potential PET-MAD, 64 runs (170 atoms): 2,610 to 5,539 s each on 4 vCPUs (AMD EPYC, Intel Xeon).", "r²SCAN relaxation, 128 runs (170 atoms): 126 to 662 s each on 16 vCPUs (AMD EPYC, Intel Xeon).", "HSE06 single point, 3 runs (170 atoms): 481 to 887 s each on 16 vCPUs (AMD EPYC, Intel Xeon)."]}